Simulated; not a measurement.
{"formula": "K2LiInBr6", "space_group": "P2_1/c", "property": "orbital make-up of the electronic states", "method": {"name": "r²SCAN+rVV10, with Löwdin's projections of the states", "program": "our DFT code", "known_error": "In our tests on 61 crystals, our DFT code and VASP agreed within 0.05 eV on a centre and 1 point on a share nine times in ten, but another choice of orbitals often changes a share by 10 to 60% of itself, and typically moves a centre by 0.1 eV, or by 0.3 for an early metal's d and 0.7 for a metal's p."}, "notes": ["Our DFT code projects the states on free atoms' orbitals, made orthogonal by Löwdin's method, and our own script averages over energy, so counts and shares are approximate.", "A shell's centre is the mean energy of the middle 80% of its filled states, over all its element's atoms, and its marks are the means around their 10% and 90% points. Its count includes its share of the bonds, so a formally empty shell has one too.", "Energies are from the valence-band top, and states are counted down to −17 eV. A shell may have gaps between its marks, so its centre is a mean and needn't be a level. Weight in a distant band can pull a mark far out, and the centre too.", "The shares of the highest filled and the lowest empty state are means over any states that are degenerate with them. Those within 0.3 eV can differ, since a flatter band nearby can outweigh that state.", "The rest of the states lies in shells that aren't named, such as most elements' outer s, or in no orbital, as between the atoms. Most metals' empty p shells aren't projected on, so their neighbours' counts and shares take in part of that weight.", "These states are calculated without spin–orbit coupling, which would split Br 4p and In 5p.", "The remaining notes are on the crystal's structure and ground state.", "The gap of a halide in r²SCAN+rVV10 is typically 25 to 35% too narrow, by our tests."], "structure": {"cell": {"a": 7.286, "b": 7.606, "c": 12.747, "beta": 124.62}, "sites": [["K", "4e", 0.2244, 0.0765, 0.7498], ["Li", "2a", 0, 0, 0], ["In", "2d", 0.5, 0, 0.5], ["Br", "4e", 0.1547, 0.1945, 0.4563], ["Br", "4e", 0.2677, 0.7015, 0.4597], ["Br", "4e", 0.3383, 0.0083, 0.2515]], "relaxed_in": "r²SCAN+rVV10", "starting_structure": "a calculated one from the Alexandria database"}, "values": {"filled_shells": {"K 3p": {"electrons_per_atom": 6.0, "centre_eV": -11.58, "lower_mark_eV": -11.6, "upper_mark_eV": -11.5}, "In 5s": {"electrons_per_atom": 0.9, "centre_eV": -5.4, "lower_mark_eV": -13.1, "upper_mark_eV": -4.4}, "In 5p": {"electrons_per_atom": 1.5, "centre_eV": null, "lower_mark_eV": null, "upper_mark_eV": -1.9}, "Br 4p": {"electrons_per_atom": 5.5, "centre_eV": -1.03, "lower_mark_eV": -2.7, "upper_mark_eV": -0.2}}, "shares_within_0.3_eV_of_the_valence_band_top_percent": {"Br 4p": 99, "the rest": 1}, "shares_within_0.3_eV_of_the_conduction_band_bottom_percent": {"In 5s": 45, "Br 4p": 36, "the rest": 19}, "shares_of_the_highest_filled_state_percent": {"Br 4p": 99, "the rest": 1}, "shares_of_the_lowest_empty_state_percent": {"In 5s": 42, "Br 4p": 31, "the rest": 27}}, "ground_state": {"method": "r²SCAN+rVV10", "program": "our DFT code", "energy_above_hull_meV_per_atom": 0, "magnetic_order": "none"}, "notes_on_the_results": {"notes": ["Part of In 5p lies far down, among the s bands, which pull its lower mark down to −13.5 eV, and can pull its centre too, which comes out at −6.07 eV, so neither is given as a value.", "The highest energy at which K 3p holds most of the states is −11.52 eV, and the next band begins 6.55 eV above that."]}, "run_times": {"this_property": ["Our DFT code, r²SCAN+rVV10 single point with density of states (20 atoms, 48 k-points, 384-point k-mesh for the density of states): 98 s on 16 vCPUs (Intel Xeon)."]}}